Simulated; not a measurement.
{"material": "amorphous Y₁O₁.₀₉N₀.₂₇ on 4H-SiC", "family": "amorphous insulators on GaN and silicon carbide", "design": {"channel": "4H-SiC", "host": "Y", "guest": null, "share": 0.3, "nitrogen": 0.2}, "what": "one cell of amorphous Y₁O₁.₀₉N₀.₂₇", "formula": "Y41N11O45", "method": "Quenched from the melt with the learned potential PET-MAD, which also gave the vibrations, and relaxed with its cell in r²SCAN (our DFT code). The gap with vibrations is from one snapshot, so its difference from the gap at rest is noisy. A gap is at Γ. It passes over one filled level for every 20 anions, and up to as many empty ones that are spread over fewer than ten atoms. The optical permittivity is from r²SCAN in VASP.", "check_against_measurements": {"summary": "Barriers for holes were compared with 18 photoemission values from three groups, mostly of simple oxides on GaN. A change of insulator within one group's values was 0.63 eV off, against 1.03 eV for predicting no change, but among the metal oxides alone it was hardly better than predicting no change. Barriers for electrons failed the same check (1.6 eV off, no better than no change), and oxynitrides, the interface's own dipole and the other properties are unchecked.", "properties": {"barrier for holes": {"bar": "missed, with an error in a change of 0.63 eV, where 0.5 was allowed and predicting no change gives 1.03", "least_change_taken_as_resolved": "0.65 eV"}}, "failed": {"barrier for electrons": "an error in a change of 1.63 eV, against a bar of 0.50 and 1.60 for predicting no change"}}, "known_limit": "Against 12 measured cases on GaN and SiC, ten of this method's conduction edges were within about 0.8 eV, as often high as low. MgO's was about 3 eV too low, and that of an oxide of Al and Ti 1.5 eV too high. So a change in the barrier for electrons between insulators was no better than predicting none.", "caveats": ["By our own rule, a cell is partly crystallised if its cations' strongest Bragg peak is over half a perfect crystal's. Glassy ones have 0.15 to 0.4 of it, and some lie between.", "The hybrid's gaps of these glasses can miss those of real films by about 2 eV either way. Silica's is 9.9 eV against a measured 8.9 (Afanas'ev and Stesmans, 2000), and MgO's barriers on GaN are 2.3 eV for holes and 0.1 for electrons, against a measured 1.2 and 2.8 (Supardan and colleagues, 2019)."], "quench_ps": 13.8, "partly_crystallised": false, "density_g_cm3": 4.965, "optical_permittivity_zz": 4.341, "gap_ev": {"r2scan": 2.669, "hse06": 3.378, "dielectric_dependent_pbe0": 3.957, "dielectric_dependent_pbe0_with_vibrations": 3.836}, "cations": {"Y": {"anions_around": 5.902, "median_bond_angstrom": 2.297}}, "largest_force_left_ev_angstrom": 0.066, "structure_from_learned_potential": {"lattice_angstrom": [[11.565, 0.0, 0.0], [0.0, 11.565, 0.0], [0.0, 0.0, 11.565]], "sites_fractional": [["O", 0.2756, 0.3259, 0.014], ["Y", 0.117, 0.9696, 0.385], ["N", 0.8821, 0.765, 0.941], ["O", 0.6255, 0.9522, 0.5251], ["Y", 0.0505, 0.6889, 0.2301], ["Y", 0.2806, 0.2287, 0.3872], ["N", 0.0756, 0.4616, 0.8425], ["Y", 0.8164, 0.8774, 0.4333], ["O", 0.6865, 0.9708, 0.294], ["O", 0.5821, 0.2941, 0.7983], ["Y", 0.8257, 0.8607, 0.0983], ["O", 0.3924, 0.7921, 0.0889], ["Y", 0.9628, 0.5872, 0.9609], ["O", 0.2451, 0.4003, 0.4696], ["N", 0.88, 0.7661, 0.5901], ["Y", 0.3415, 0.5787, 0.4511], ["Y", 0.9269, 0.843, 0.7638], ["Y", 0.2385, 0.4824, 0.1401], ["N", 0.6314, 0.7293, 0.743], ["Y", 0.4279, 0.3853, 0.907], ["O", 0.4087, 0.1853, 0.524], ["O", 0.0397, 0.4797, 0.5903], ["Y", 0.703, 0.3802, 0.9291], ["Y", 0.1293, 0.2802, 0.9031], ["N", 0.4503, 0.0248, 0.0225], ["O", 0.4444, 0.9357, 0.3101], ["O", 0.2094, 0.1102, 0.2516], ["O", 0.9101, 0.0383, 0.7573], ["O", 0.6436, 0.0354, 0.7784], ["Y", 0.9101, 0.4092, 0.7197], ["Y", 0.198, 0.6496, 0.8565], ["O", 0.9146, 0.3154, 0.3347], ["Y", 0.698, 0.6738, 0.9118], ["N", 0.6633, 0.7351, 0.1208], ["N", 0.1035, 0.7767, 0.7384], ["N", 0.7116, 0.0249, 0.0444], ["O", 0.1791, 0.1046, 0.5115], ["O", 0.5177, 0.269, 0.0363], ["O", 0.7612, 0.2942, 0.099], ["Y", 0.3297, 0.9195, 0.9298], ["Y", 0.7621, 0.3423, 0.4452], ["Y", 0.5859, 0.1173, 0.9363], ["Y", 0.875, 0.1139, 0.9378], ["O", 0.351, 0.7592, 0.8192], ["O", 0.8873, 0.7886, 0.2682], ["N", 0.5569, 0.5353, 0.9407], ["Y", 0.4606, 0.6277, 0.7329], ["O", 0.9841, 0.5953, 0.381], ["Y", 0.5532, 0.9, 0.6931], ["Y", 0.7392, 0.1708, 0.6947], ["O", 0.4447, 0.6804, 0.3207], ["O", 0.8841, 0.2527, 0.5863], ["O", 0.8121, 0.5216, 0.8624], ["O", 0.3249, 0.5168, 0.8183], ["O", 0.0112, 0.2152, 0.0348], ["O", 0.6674, 0.2196, 0.32], ["O", 0.1394, 0.6271, 0.0452], ["Y", 0.0047, 0.12, 0.61], ["Y", 0.0551, 0.4278, 0.4063], ["O", 0.221, 0.6135, 0.2833], ["O", 0.4769, 0.5087, 0.5781], ["O", 0.9506, 0.0079, 0.4592], ["Y", 0.4966, 0.6319, 0.1106], ["O", 0.3635, 0.9765, 0.7344], ["O", 0.3482, 0.301, 0.7381], ["Y", 0.7681, 0.6264, 0.2636], ["O", 0.1252, 0.2222, 0.7211], ["Y", 0.5728, 0.345, 0.2082], ["Y", 0.1027, 0.0448, 0.116], ["O", 0.445, 0.7678, 0.5771], ["Y", 0.2669, 0.821, 0.6364], ["O", 0.9246, 0.0224, 0.1389], ["O", 0.4234, 0.4676, 0.1715], ["O", 0.1343, 0.8722, 0.2031], ["Y", 0.0507, 0.6793, 0.5525], ["N", 0.8266, 0.2641, 0.8383], ["Y", 0.5023, 0.3303, 0.6249], ["O", 0.4339, 0.2186, 0.2765], ["Y", 0.5383, 0.8097, 0.419], ["O", 0.9144, 0.5465, 0.141], ["O", 0.6997, 0.7153, 0.4207], ["O", 0.7708, 0.4651, 0.5952], ["O", 0.2132, 0.0701, 0.9698], ["Y", 0.2917, 0.1366, 0.6672], ["Y", 0.555, 0.1024, 0.4109], ["Y", 0.7321, 0.6462, 0.5958], ["Y", 0.3046, 0.8001, 0.2624], ["O", 0.6842, 0.4648, 0.3083], ["Y", 0.5559, 0.9157, 0.1444], ["Y", 0.3551, 0.1701, 0.1051], ["O", 0.249, 0.6163, 0.6163], ["O", 0.6387, 0.229, 0.5455], ["Y", 0.939, 0.3542, 0.157], ["Y", 0.2066, 0.4357, 0.6777], ["O", 0.122, 0.376, 0.2316], ["Y", 0.7738, 0.1161, 0.2051], ["N", 0.187, 0.8093, 0.4539]]}, "structure_after_r2scan": {"lattice_angstrom": [[11.803, 0.357, -0.432], [0.357, 11.542, 0.189], [-0.432, 0.189, 11.124]], "sites_fractional": [["O", 0.2871, 0.3236, 0.0215], ["Y", 0.0663, 0.9416, 0.3573], ["N", 0.9025, 0.7636, 0.9546], ["O", 0.6199, 0.9671, 0.5336], ["Y", 0.087, 0.676, 0.2358], ["Y", 0.2482, 0.1804, 0.3574], ["N", 0.0677, 0.4382, 0.8328], ["Y", 0.807, 0.8911, 0.4587], ["O", 0.7024, 0.9748, 0.3031], ["O", 0.5575, 0.3328, 0.8201], ["Y", 0.8525, 0.8597, 0.1178], ["O", 0.3915, 0.7915, 0.0724], ["Y", 0.9791, 0.5712, 0.9398], ["O", 0.1379, 0.2338, 0.492], ["N", 0.9127, 0.7683, 0.6115], ["Y", 0.3187, 0.6341, 0.4591], ["Y", 0.9626, 0.8553, 0.7877], ["Y", 0.2469, 0.4399, 0.17], ["N", 0.6337, 0.7461, 0.7477], ["Y", 0.4307, 0.4163, 0.9381], ["O", 0.3898, 0.1817, 0.5154], ["O", 0.0558, 0.4799, 0.5741], ["Y", 0.7238, 0.4046, 0.9219], ["Y", 0.1501, 0.2636, 0.8967], ["N", 0.4824, 0.0338, 0.0101], ["O", 0.4612, 0.9652, 0.3039], ["O", 0.2064, 0.0285, 0.2481], ["O", 0.8911, 0.0353, 0.7362], ["O", 0.6217, 0.0724, 0.7701], ["Y", 0.9164, 0.4006, 0.6975], ["Y", 0.2426, 0.7131, 0.9584], ["O", 0.8966, 0.3042, 0.3103], ["Y", 0.7168, 0.6864, 0.9277], ["N", 0.6888, 0.7433, 0.1372], ["N", 0.1505, 0.859, 0.8417], ["N", 0.7395, 0.0169, 0.053], ["O", 0.1552, 0.9965, 0.5408], ["O", 0.5222, 0.2735, 0.0585], ["O", 0.7904, 0.2505, 0.0632], ["Y", 0.3478, 0.9466, 0.9109], ["Y", 0.7552, 0.3519, 0.4297], ["Y", 0.608, 0.144, 0.9457], ["Y", 0.8697, 0.1282, 0.9281], ["O", 0.3781, 0.7843, 0.8175], ["O", 0.9269, 0.7983, 0.3198], ["N", 0.5747, 0.5587, 0.9489], ["Y", 0.4719, 0.641, 0.7579], ["O", 0.964, 0.5653, 0.3298], ["Y", 0.5427, 0.9212, 0.7052], ["Y", 0.7402, 0.1631, 0.669], ["O", 0.4338, 0.7042, 0.3202], ["O", 0.8746, 0.2584, 0.5665], ["O", 0.8155, 0.5426, 0.8075], ["O", 0.3158, 0.561, 0.8579], ["O", 0.0241, 0.1875, 0.0113], ["O", 0.6605, 0.2199, 0.311], ["O", 0.1386, 0.5796, 0.0728], ["Y", 0.0024, 0.1136, 0.5889], ["Y", 0.0503, 0.3937, 0.4014], ["O", 0.2042, 0.5245, 0.342], ["O", 0.4112, 0.5097, 0.6101], ["O", 0.9135, 0.0344, 0.4277], ["Y", 0.5209, 0.642, 0.1293], ["O", 0.3617, 0.9985, 0.7217], ["O", 0.3102, 0.312, 0.745], ["Y", 0.7802, 0.6278, 0.3002], ["O", 0.1049, 0.1729, 0.7389], ["Y", 0.5443, 0.3573, 0.2232], ["Y", 0.1103, 0.0012, 0.0653], ["O", 0.4196, 0.7825, 0.5705], ["Y", 0.2481, 0.8468, 0.6566], ["O", 0.9652, 0.0053, 0.177], ["O", 0.4173, 0.4909, 0.1392], ["O", 0.1617, 0.8188, 0.1191], ["Y", 0.0337, 0.6639, 0.5082], ["N", 0.8074, 0.2736, 0.8091], ["Y", 0.4715, 0.3292, 0.6413], ["O", 0.4014, 0.249, 0.2768], ["Y", 0.5361, 0.8173, 0.4335], ["O", 0.8687, 0.4835, 0.0499], ["O", 0.7046, 0.7297, 0.4435], ["O", 0.806, 0.499, 0.5376], ["O", 0.2429, 0.0875, 0.9843], ["Y", 0.2611, 0.1514, 0.6484], ["Y", 0.5426, 0.1185, 0.4131], ["Y", 0.7642, 0.6568, 0.6347], ["Y", 0.3119, 0.8505, 0.244], ["O", 0.6593, 0.4914, 0.2844], ["Y", 0.5928, 0.926, 0.146], ["Y", 0.3758, 0.1615, 0.0995], ["O", 0.2006, 0.6639, 0.6144], ["O", 0.6179, 0.2659, 0.5379], ["Y", 0.9493, 0.3253, 0.1307], ["Y", 0.2066, 0.4863, 0.712], ["O", 0.1327, 0.3117, 0.2405], ["Y", 0.8028, 0.1148, 0.2354], ["N", 0.1816, 0.774, 0.3776]]}, "run_times": ["r²SCAN and HSE06 on the channel's crystal in our DFT code (8 atoms): 8 s on 16 vCPUs (Intel Xeon).", "melt, quench and vibrations of the glass with PET-MAD, 6 runs (97 atoms): 2,168 to 2,797 s each on 4 vCPUs (AMD EPYC).", "r²SCAN relaxation of the glass in our DFT code, 6 runs (97 atoms): 116 to 589 s each on 16 vCPUs (AMD EPYC, Intel Xeon).", "levels of the glass in our DFT code, once with HSE06 and twice with dielectric-dependent PBE0, 6 runs (97 atoms): 223 to 347 s each on 16 vCPUs (AMD EPYC).", "melt and quench of the insulator on the channel with PET-MAD, 10 runs (271 atoms): 733 to 3,732 s each on 16 vCPUs (AMD EPYC, Intel Xeon).", "r²SCAN relaxation of the stack in our DFT code, 10 runs (367 atoms): 246 to 896 s each on 16 vCPUs (Intel Xeon)."]}